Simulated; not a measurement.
{"series": "Pt on Hf's site in different crystals", "what_changes": "the host, in order of its band gap", "about": "These values are gathered from the members' own records, and the series may have further members that aren't given here. A pair of members is compared in the methods that have both. The methods disagree on it if two put it in opposite orders, each by more than any stated margin, and it's otherwise too close to tell if one is within that margin. Signs are counted likewise. A percentage is null where the mean size is within the margin. Agreement between methods doesn't show that they're right.", "quantities": [{"quantity": "the donor level, at which it stops being positive, in eV below the conduction-band bottom", "methods_and_checks": ["Each member is one guest atom in a supercell at one k-point, corrected for the cell's size, and usually by a larger cell in r²SCAN, which in narrow gaps has four. With VASP its structures were searched for in PBEsol and relaxed in r²SCAN, with rVV10 where that is named. The hybrids HSE06 and DD-RSH-CAM, in our DFT code, start mainly from those and from each other's, and r²SCAN's levels are set against HSE06's band edges, so the three aren't independent. Spin–orbit coupling is left out. Where an element has several sites, members may be on different ones. A value that isn't settled is left out, and the members' own records have further doubts. On 104 measured levels r²SCAN was 14% of the gap off on average, which passed our mark. It missed on 3d metals on a site and in Ge. On 105 measured levels HSE06 was 13% of the gap off on average, which passed our mark. It missed on 3d metals on a site, on interstitials and in Ge. On 98 measured levels DD-RSH-CAM was 16% of the gap off on average, which passed our mark. It missed on 3d metals on a site, on interstitials, in Ge, on single acceptors, on interstitial hydrogen and on 3d metals. The tests of the method as it's run here weren't blind: the calculation, and our rules for which values count, were refined after results on those cases had been seen, though nothing was fitted to them. In earlier blind tests against measurement, all three passed our mark on hydrogen and missed it on single donors, and r²SCAN passed it on 3d metals and missed it on single acceptors. A level in the gap is never negative, so the tally of signs says nothing here."], "members": [{"member": "HfS2 (P-3m1)", "note": "None was found in each method."}, {"member": "HfZrO4 (Cmmm)", "note": "It is (+2/0) in DD-RSH-CAM.", "r²SCAN": 4.25, "HSE06": 4.53, "DD-RSH-CAM": 5.12}, {"member": "HfZrO4 (P-1)", "note": "It was also given starting structures that our other runs suggested, which other members may have lacked.", "r²SCAN": 4.41, "HSE06": 4.61, "DD-RSH-CAM": 4.9}, {"member": "HfZrO4 (P2_1)", "note": "It rests on a trapped carrier's orbital in r²SCAN.", "r²SCAN": 4.45, "HSE06": 4.67, "DD-RSH-CAM": 4.93}, {"member": "HfSiO4 (I4_1/amd)", "note": "It rests on a trapped carrier's orbital in r²SCAN.", "r²SCAN": 6.08, "HSE06": 6.55, "DD-RSH-CAM": 6.98}], "agreement": {"margin": 0.05, "all methods": {"on_each_member's_sign": {"agree": 4, "disagree": 0}, "on_each_pair's_order": {"agree": 3, "disagree": 2, "too_close_to_tell": 1}}, "HSE06 against r²SCAN": {"on_each_member's_sign": {"agree": 4, "disagree": 0}, "on_each_pair's_order": {"agree": 5, "disagree": 0, "too_close_to_tell": 1}, "mean_difference": 0.292, "mean_absolute_difference_as_percent_of_the_mean_size": 6.1, "mean_absolute_difference_in_changes_between_members_as_percent_of_their_mean_size": 15.7}, "DD-RSH-CAM against r²SCAN": {"on_each_member's_sign": {"agree": 4, "disagree": 0}, "on_each_pair's_order": {"agree": 3, "disagree": 2, "too_close_to_tell": 1}, "mean_difference": 0.685, "mean_absolute_difference_as_percent_of_the_mean_size": 14.3, "mean_absolute_difference_in_changes_between_members_as_percent_of_their_mean_size": 29.7}}}, {"quantity": "the acceptor level, at which it turns negative, in eV above the valence-band top", "methods_and_checks": ["Each member is one guest atom in a supercell at one k-point, corrected for the cell's size, and usually by a larger cell in r²SCAN, which in narrow gaps has four. With VASP its structures were searched for in PBEsol and relaxed in r²SCAN, with rVV10 where that is named. The hybrids HSE06 and DD-RSH-CAM, in our DFT code, start mainly from those and from each other's, and r²SCAN's levels are set against HSE06's band edges, so the three aren't independent. Spin–orbit coupling is left out. Where an element has several sites, members may be on different ones. A value that isn't settled is left out, and the members' own records have further doubts. On 104 measured levels r²SCAN was 14% of the gap off on average, which passed our mark. It missed on 3d metals on a site and in Ge. On 105 measured levels HSE06 was 13% of the gap off on average, which passed our mark. It missed on 3d metals on a site, on interstitials and in Ge. On 98 measured levels DD-RSH-CAM was 16% of the gap off on average, which passed our mark. It missed on 3d metals on a site, on interstitials, in Ge, on single acceptors, on interstitial hydrogen and on 3d metals. The tests of the method as it's run here weren't blind: the calculation, and our rules for which values count, were refined after results on those cases had been seen, though nothing was fitted to them. In earlier blind tests against measurement, all three passed our mark on hydrogen and missed it on single donors, and r²SCAN passed it on 3d metals and missed it on single acceptors. A level in the gap is never negative, so the tally of signs says nothing here."], "members": [{"member": "HfS2 (P-3m1)", "r²SCAN+rVV10": 1.71, "HSE06": 1.75, "DD-RSH-CAM": 1.78}, {"member": "HfZrO4 (Cmmm)", "r²SCAN": 3.25, "HSE06": 3.3, "DD-RSH-CAM": 3.81}, {"member": "HfZrO4 (P-1)", "note": "It is (0/−2) in each method. It was also given starting structures that our other runs suggested, which other members may have lacked.", "r²SCAN": 2.94, "HSE06": 2.95, "DD-RSH-CAM": 3.5}, {"member": "HfZrO4 (P2_1)", "r²SCAN": 2.83, "HSE06": 2.88, "DD-RSH-CAM": 3.4}, {"member": "HfSiO4 (I4_1/amd)", "r²SCAN": 2.89, "HSE06": 2.87, "DD-RSH-CAM": 3.57}], "agreement": {"margin": 0.05, "all methods": {"on_each_member's_sign": {"agree": 5, "disagree": 0}, "on_each_pair's_order": {"agree": 8, "disagree": 1, "too_close_to_tell": 1}}, "DD-RSH-CAM against HSE06": {"on_each_member's_sign": {"agree": 5, "disagree": 0}, "on_each_pair's_order": {"agree": 8, "disagree": 1, "too_close_to_tell": 1}, "mean_difference": 0.462, "mean_absolute_difference_as_percent_of_the_mean_size": 16.8, "mean_absolute_difference_in_changes_between_members_as_percent_of_their_mean_size": 43.4}, "r²SCAN against HSE06": {"on_each_member's_sign": {"agree": 4, "disagree": 0}, "on_each_pair's_order": {"agree": 4, "disagree": 0, "too_close_to_tell": 2}, "mean_difference": -0.0225, "mean_absolute_difference_as_percent_of_the_mean_size": 1.1, "mean_absolute_difference_in_changes_between_members_as_percent_of_their_mean_size": 18.4}}}, {"quantity": "formation energy from the elements at 0 K, with the Fermi level in mid-gap, in eV", "methods_and_checks": ["The guest comes from its element at 0 K, and any atom that it replaces returns to its own, so no compound limits their chemical potentials. The Fermi level is in the middle of HSE06's gap, and each method has its own lowest charge there. The elements have r²SCAN's structures and magnetic orders in each method, but for weak moments and moves worth under 0.05 eV, and any change that r²SCAN found in a larger supercell is added in each. Unless it's noted otherwise, the r²SCAN and rev-vdW-DF2 values are VASP's, shifted by our DFT code's difference from it on single points in r²SCAN. The HSE06 value comes from the same code and supercells as its levels, with no dispersion forces. The rev-vdW-DF2 value comes from single points in VASP on r²SCAN's structures and spins, at each charge within 0.5 eV of the lowest in r²SCAN. HSE06's and rev-vdW-DF2's formation energies haven't been checked against measurements."], "members": [{"member": "HfS2 (P-3m1)", "note": "HSE06's value rests on elemental Hf and Pt, and a hybrid is poorly suited to a metal with partly filled d bands.", "r²SCAN+rVV10": 4.93, "HSE06": 4.61, "rev-vdW-DF2": 4.49}, {"member": "HfZrO4 (Cmmm)", "note": "HSE06's value rests on elemental Hf and Pt, and a hybrid is poorly suited to a metal with partly filled d bands. The shift of VASP's values is 0.37 eV downwards.", "r²SCAN": 9.89, "HSE06": 9.77, "rev-vdW-DF2": 9.42}, {"member": "HfZrO4 (P-1)", "note": "HSE06's value rests on elemental Hf and Pt, and a hybrid is poorly suited to a metal with partly filled d bands. The shift of VASP's values is 0.33 eV downwards. It was also given starting structures that our other runs suggested, which other members may have lacked.", "r²SCAN": 10.64, "HSE06": 10.52, "rev-vdW-DF2": 10.22}, {"member": "HfZrO4 (P2_1)", "note": "The charge in mid-gap is −1 in r²SCAN, 0 in HSE06, −1 in rev-vdW-DF2. HSE06's value rests on elemental Hf and Pt, and a hybrid is poorly suited to a metal with partly filled d bands. The shift of VASP's values is 0.27 eV downwards.", "r²SCAN": 10.67, "HSE06": 10.51, "rev-vdW-DF2": 10.28}, {"member": "HfSiO4 (I4_1/amd)", "note": "HSE06's value rests on elemental Hf and Pt, and a hybrid is poorly suited to a metal with partly filled d bands. The shift of VASP's values is 0.24 eV downwards.", "r²SCAN": 12.44, "HSE06": 12.21, "rev-vdW-DF2": 12.13}], "agreement": {"margin": 0.1, "all methods": {"on_each_member's_sign": {"agree": 5, "disagree": 0}, "on_each_pair's_order": {"agree": 9, "disagree": 0, "too_close_to_tell": 1}}, "rev-vdW-DF2 against HSE06": {"on_each_member's_sign": {"agree": 5, "disagree": 0}, "on_each_pair's_order": {"agree": 9, "disagree": 0, "too_close_to_tell": 1}, "mean_difference": -0.216, "mean_absolute_difference_as_percent_of_the_mean_size": 2.3, "mean_absolute_difference_in_changes_between_members_as_percent_of_their_mean_size": 4.5}, "r²SCAN against HSE06": {"on_each_member's_sign": {"agree": 4, "disagree": 0}, "on_each_pair's_order": {"agree": 5, "disagree": 0, "too_close_to_tell": 1}, "mean_difference": 0.158, "mean_absolute_difference_as_percent_of_the_mean_size": 1.5, "mean_absolute_difference_in_changes_between_members_as_percent_of_their_mean_size": 5.0}}}]}